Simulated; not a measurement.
{"step": "CH2CH* → CH2C* + H*", "face": "Mo₅Si₃(110)", "about": "Part of a network of reactions for the thermal atomic layer deposition of Mo5Si3 on itself. The slab was cut from the crystal at rev-vdW-DF2's lattice (a = 9.661, c = 4.905 Å), and is 6.8 Å thick, with its lowest 39% of atoms held and Si outermost. In rev-vdW-DF2 it had the lowest surface energy of 18 endings of 3 low-index faces that aren't polar, each in its smallest cell, at chemical potentials midway between those of the film's equilibria with its two neighbouring solids. In rev-vdW-DF2's tests of this slab with Cl, CO and an adatom, a finer k-mesh than the energies' moved an energy of adsorption by up to 0.01 eV (0.7%), a wider cell (where the site was the same) by 0.010 eV (0.5%), and more held layers by 0.11 eV (5.8%), where the percentages are of those energies' mean size.", "method": "Plane-wave PAW DFT in our DFT code. rev-vdW-DF2 made the structures and vibrations, from starts that learned potentials proposed, and r²SCAN+rVV10, optB88-vdW and RPBE are single points on those structures. optB88-vdW is close kin to rev-vdW-DF2, so their agreement shows little, and RPBE has no dispersion, so it binds large fragments too weakly. A star marks what is adsorbed. Each fragment is alone in its cell on a clean face, where a film that grows is crowded and rough. Energies are electronic, with no zero-point energy unless they say so. The slab is Mo30Si24, with its lowest 21 atoms held, in a cell of 1.01 nm² by 22.5 Å, with a dipole correction. Its k-mesh is 2×2 shifted for structures and 3×3 for energies, which are extrapolated from a Gaussian smearing of 0.2 eV. Each energy had a search for lower electronic states. rev-vdW-DF2's also tested for a magnet, and the other methods have spin only where it found one. Wavenumbers are with the slab held still, so by the reduced mass the stretch of a bond to one of its atoms is too low, by up to about half where that atom is much the lighter. Reactants and products are each at their lowest found, and apart, from runs that aren't among those timed here. Atoms count as bonded within 1.22 times the sum of their covalent radii plus 0.1 Å, and hollows of different stacking aren't told apart.", "search": "The learned potential PET-MAD began 18 scans and 40 guesses with the bonds half made, and refined the lowest, which it also tried at 24 other places. Another learned potential climbed from 32 copies of the lowest tops. DFT tried 3 of the lowest paths, and a lower one may exist. Moves between sites and conformers are taken to be faster than the step. One calculator jumped between all these structures, which is the likely cause of any warning on its trajectory's energy.", "known_errors": ["Against 15 barriers of small molecules on Ru, Rh, Ir and NiAl, derived from measurements (three are those of functionals that match molecular beams, one of them RPBE), the mean absolute error was 0.41 eV (46% of the mean size) in rev-vdW-DF2, 0.50 (55%) in r²SCAN+rVV10, 0.35 (39%) in optB88-vdW and 0.16 (18%) in RPBE. On average rev-vdW-DF2 put the 7 from the gas 0.56 eV (77%) too low, the 5 splittings on the surface 0.29 eV (31%) too low and the 3 recombinations 0.28 eV (22%) too high. In rev-vdW-DF2, 29 differences between them of over 0.2 eV (0.87 on average) were 58% off, and 86% had the right sign. So rev-vdW-DF2 missed our pass mark (0.2 eV and 25%, with differences under 50% off and 85% right in sign). RPBE met it. Trends between faces are barely tested. No measured case had a halogen, a precursor or a large ligand, or was on Mo or a silicide.", "A random 162 steps were searched again on PET-MAD alone, about three times as hard and from another seed. In rev-vdW-DF2 its top was over 0.1 eV lower (about 14% of a typical barrier) in 24, and that much higher in 11. Only 10 of the lower ones were converged saddles that lead to the products, and those were at most 0.5 eV lower.", "As a test of the program alone, VASP made r²SCAN+rVV10 single points on the same structures for 1099 steps of smaller fragments without spin. Its barriers differed from our DFT code's by a mean 0.004 eV (0.6% of their mean size), and by at most 0.03."], "outcome": "The top is a saddle that was converged on DFT's forces, with a negative curvature along its mode. DFT relaxations from its two sides gave the structures before and after it. Those could stop at 0.05 eV/Å, so either may be a shelf and no true minimum.", "top_above_the_reactants_eV": {"rev-vdW-DF2": 0.75, "r²SCAN+rVV10": 0.77, "optB88-vdW": 0.84, "RPBE": 0.87, "range": "0.12 eV, 15% of their mean size (0.09 eV without RPBE)"}, "reaction_energy_eV": {"rev-vdW-DF2": -0.21, "r²SCAN+rVV10": -0.33, "optB88-vdW": -0.19, "RPBE": -0.23, "range": "0.14 eV, 58% of their mean size (0.14 eV without RPBE)", "signs": "agree"}, "rates": {"about": "By transition-state theory, at kT/h over the highest in free energy of the top and the two sides, with no tunnelling, diffusion or count of equivalent paths. Where two fragments meet, a constant is per site, and is to be multiplied by both coverages. The adsorbate's atoms vibrate harmonically on a rigid slab, with imaginary modes and those under 50 cm⁻¹ raised to that, which understates the entropy of what is loosely bound.", "°C": [200, 300, 400], "forward": {"rev-vdW-DF2_zero_point_change_to_the_top_eV": -0.15, "rev-vdW-DF2_prefactor_over_the_top_at_300_°C_per_s": "6.5e+12", "log10_rate_constant_per_s": {"rev-vdW-DF2": [6.4, 7.6, 8.4], "r²SCAN+rVV10": [6.2, 7.4, 8.3], "optB88-vdW": [5.4, 6.8, 7.7], "RPBE": [5.2, 6.5, 7.5], "range": [1.2, 1.1, 0.9], "range_without_RPBE": [1.0, 0.8, 0.7]}}, "backward": {"rev-vdW-DF2_zero_point_change_to_the_top_eV": -0.06, "rev-vdW-DF2_prefactor_over_the_top_at_300_°C_per_s": "1.1e+13", "log10_rate_constant_per_s": {"rev-vdW-DF2": [3.3, 5.1, 6.3], "r²SCAN+rVV10": [1.9, 3.9, 5.3], "optB88-vdW": [2.6, 4.5, 5.8], "RPBE": [1.9, 3.9, 5.3], "range": [1.4, 1.2, 1.0], "range_without_RPBE": [1.4, 1.2, 1.0]}}}, "in_rev-vdW-DF2": {"apart": {"CH2CH*": "C to 2 Mo; C to 1 Mo", "CH2C*": "C to 1 Mo and 2 Si; C to 1 Mo", "H*": "H to 2 Mo"}, "along_the_path": {"before": {"eV_against_the_top_on_the_structures_mesh": -0.39, "parting_C1–H2_Å": 1.16, "bonded": "C to 2 Mo and 1 Si; H to 1 Mo; C to 1 Mo"}, "top": {"eV_against_the_top_on_the_structures_mesh": 0.0, "parting_C1–H2_Å": 1.63, "bonded": "C to 2 Mo and 1 Si; H to 1 Mo and 1 Si; C to 1 Mo"}, "after": {"eV_against_the_top_on_the_structures_mesh": -0.1, "parting_C1–H2_Å": 2.11, "bonded": "C to 2 Mo and 1 Si; H to 1 Mo and 1 Si; C to 1 Mo"}}, "at_the_top": {"bonds_to_the_slab_Å": {"C1–Si(s)": [1.9], "C1–Mo(s)": [2.15, 2.24], "H2–Mo(s)": [1.81], "H2–Si(s)": [1.9], "C3–Mo(s)": [2.41]}, "own_bonds_Å": {"C1–C3": 1.39, "C3–H4": 1.09, "C3–H5": 1.1}, "bader_charge_e": -1.3, "bader_charges_e": {"C1": -1.08, "H2": -0.16, "C3": -0.14, "H4": 0.05, "H5": 0.03}, "work_function_eV": {"clean": 4.92, "with_it": 4.64}, "d_band_centre_of_the_bonded_atoms_when_clean_eV": -0.32, "largest_move_of_a_slab_atom_Å": 0.15, "wavenumbers_cm-1": "850i 176 260 388 458 507 653 672 869 1006 1290 1435 1524 2987 3069", "structure_Å": "C1 0.00 0.00 0.34; H2 1.19 1.09 0.58; C3 -0.26 -0.93 1.34; H4 0.56 -1.38 1.91; H5 -1.24 -0.96 1.84; Si(s) -1.16 0.94 -0.83; Mo(s) 1.71 0.25 -0.94; Mo(s) -0.21 -1.86 -0.88; Si(s) 2.20 2.59 0.01"}}, "run_times": ["a search for a fragment's poses with the learned potential PET-MAD (59 atoms): 194 s on 16 vCPUs (Intel Xeon).", "a search for a step's saddles with the learned potential PET-MAD (59 atoms): 435 s on 16 vCPUs (Intel Xeon).", "rev-vdW-DF2 search for a saddle and its ends in our DFT code, with the learned potential PET-MAD choosing the steps, 2 runs (59 atoms): 164 to 1,105 s each on 16 vCPUs (AMD EPYC, Intel Xeon).", "rev-vdW-DF2 relaxation of a slab in our DFT code (54 atoms): 20 s on 16 vCPUs (AMD EPYC).", "rev-vdW-DF2 single point on a slab in our DFT code, with a search for lower electronic states, 3 runs (54 to 59 atoms): 14 to 208 s each on 16 vCPUs (AMD EPYC, Intel Xeon).", "r²SCAN+rVV10 single point on a slab in our DFT code, with a search for lower electronic states, 2 runs (54 to 59 atoms): 105 to 190 s each on 16 vCPUs (Intel Xeon).", "optB88-vdW single point on a slab in our DFT code, with a search for lower electronic states, 2 runs (54 to 59 atoms): 19 to 51 s each on 16 vCPUs (AMD EPYC).", "RPBE single point on a slab in our DFT code, with a search for lower electronic states, 2 runs (54 to 59 atoms): 16 to 65 s each on 16 vCPUs (AMD EPYC, Intel Xeon).", "searches for saddles and their ends with a learned potential, and not DFT (59 atoms): 20 s on one shared H100.", "rev-vdW-DF2 force constants of an adsorbate by finite differences in our DFT code (59 atoms): 329 s on 16 vCPUs (AMD EPYC)."]}